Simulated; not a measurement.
{"material": "Tb on GaN(000-1)", "family": "contacts to nitride semiconductors", "design": {"semiconductor": "GaN", "face": "(000-1)", "contact": "Tb"}, "name": "Tb on GaN(000-1)", "semiconductor": "GaN", "semiconductor_face": "(000-1)", "contact": "Tb", "contact_structure": "hcp", "contact_space_group": "P6_3/mmc", "spin": "none, so any magnetic order is left out", "terminating_element": null, "segregated_element": null, "method": "Periodic cells of alternating semiconductor and contact, each with two interfaces and its own orientation of the contact, which takes the strain. The learned potential PET-MAD chose each cell's endings and arrangement. Our DFT code then relaxed all but the semiconductor's middle in r²SCAN (PAW, 480 eV). That build's own runs of the bulk crystals set its energies and levels against tables of the crystals' lattices, energies of formation and HSE06 band edges. Those tables and the comparison with measurements were made beforehand, with older builds of our DFT code. A barrier joins r²SCAN's Fermi level to the bulk's HSE06 band edges through the electrostatic potential in that middle, with spin–orbit coupling in the valence edge. It is the named face's, and the interface energy is the mean of that face's and the opposite one's. The interface energy is against the bulk semiconductor and the strained contact, whose strain energy is the learned potential's, at the chemical potentials given, which are in the middle of any range that is left free, and against the pure element for any added atoms. That with no reservoir has each cell at the potentials that favour it least, of those that the two crystals allow. A relaxation has settled once its forces are under 0.12 eV/Å and the next step promises under 0.03 eV, or once they are under 0.35 eV/Å and two steps have gained under 0.03 eV.", "check_against_measurements": {"summary": "This method failed its comparison with measurements on such contacts. Against published electron barriers of 13 contacts on GaN and AlN, it was 1.16 eV off (root mean square), though studies of n-type and p-type layers differ by more than that among themselves. Within one study, the difference between two contacts was 1.00 eV off, which is worse than the 0.42 eV of predicting none. AlGaN₂, BN, most compounds and interface energies are unchecked. That comparison came before the search was made to favour stoichiometric faces, and a rerun of most of its cases was still worse than predicting none. The calculated gaps of GaN and AlN are 3.15 and 5.61 eV, against a measured 3.43 (Liu et al., MRS Proceedings) and 6.02 (Physical Review B 82, 075208, 2010). So these values are this method's, and aren't known to be a real contact's.", "properties": {}}, "notes": ["on this polar face the barrier is rough, as the potential's slope in the semiconductor's middle is followed in a straight line to the face", "the 4f electrons of Tb are held in the core, as for a trivalent atom", "every interface is clean and at 0 K; the search lets the outer 3 to 4 Å of each crystal mix, which for a reactive metal can take up most or all of the contact, as that may be only 11 Å thick", "the search is short and can miss the lowest arrangement, and the barriers have no image lowering or band bending", "the k-mesh is shifted to leave out the zone's centre, so states at a band's very edge aren't sampled; a negative barrier means that the Fermi level lies in the band, and its size is rough", "VASP supplied the band edges' small steps from the k-mesh to the true extrema, and the spin–orbit shift", "the learned potential was given Y in place of Tb", "in choosing the cells, any more or less N than a stoichiometric face has was priced at whichever end of the semiconductor's range of chemical potentials favours it least", "the search could add or remove outer atoms, so the element that meets the contact needn't be the one that usually ends this face"], "caution": "Some of these results are doubtful; see the notes after them.", "electron_barrier_eV": 0.03, "hole_barrier_eV": 3.13, "hse06_band_gap_eV": 3.15, "interface_energy_J_per_m2": -2.38, "interface_energy_with_no_reservoir_J_per_m2": -1.49, "values_are": "means over the cells", "cells_without_a_result": 0, "barrier_standard_error_eV": 0.27, "barrier_standard_error_is": "from the 0.27 eV by which such a contact's cells usually scatter", "chemical_potentials_against_the_elements_eV": {"Ga": -0.65, "N": -0.65, "Tb": 0.0}, "cells": [{"contact_face": "(0001)", "contact_strains_percent": [0.8, 0.8], "area_angstrom2": 35.2, "formula": "Ga32N38Tb17", "electron_barrier_eV": 0.03, "hole_barrier_eV": 3.13, "interface_energy_J_per_m2": -2.38, "rough_electron_barrier_at_the_opposite_face_eV": null, "depth_of_the_deepest_atom_whose_bonding_differs_from_the_bulks_angstrom": 5.2, "k_mesh": [6, 6, 1], "largest_force_eV_per_angstrom": 0.07, "relaxation_settled": true, "thickest_mixed_layer_angstrom": 3.6, "contact_atoms": 17, "contact_atoms_over_3.6_angstrom_from_the_semiconductors": 5, "structure_from_the_learned_potential": {"lattice_angstrom": [[6.377, 0.0, 0.0], [3.188, 5.523, 0.0], [0.602, 1.431, 37.998]], "species": ["Tb", "Tb", "Tb", "N", "N", "N", "Tb", "Tb", "Tb", "N", "N", "Ga", "N", "N", "Ga", "Ga", "Ga", "N", "Ga", "Ga", "Ga", "Ga", "N", "N", "N", "N", "Ga", "Ga", "Ga", "Ga", "N", "N", "N", "N", "Ga", "Ga", "Ga", "Ga", "N", "N", "N", "N", "Ga", "Ga", "Ga", "Ga", "N", "N", "N", "N", "Ga", "Ga", "Ga", "Ga", "N", "N", "N", "N", "Ga", "Ga", "Ga", "Ga", "N", "N", "N", "N", "Ga", "Ga", "Ga", "Ga", "N", "N", "N", "N", "Tb", "Tb", "N", "Tb", "Tb", "Tb", "N", "Tb", "Tb", "Tb", "Tb", "Tb", "Tb"], "cartesian_positions_angstrom": [[1.591, 2.594, -13.281], [4.927, 0.717, -13.587], [4.916, 4.503, -13.602], [2.906, 4.576, -12.423], [5.715, 2.618, -12.581], [2.906, 0.646, -12.407], [7.001, 4.555, -10.755], [0.68, 0.55, -10.683], [3.792, 2.597, -11.043], [1.55, 2.573, -10.65], [3.909, 2.158, -8.865], [2.168, 3.06, -8.757], [5.389, -0.418, -9.106], [5.282, 4.921, -9.17], [3.732, 0.366, -8.063], [5.296, 3.192, -7.892], [0.547, 0.181, -7.8], [7.24, 2.351, -7.6], [0.017, -0.057, -5.468], [1.467, 2.686, -5.595], [3.258, 0.035, -5.581], [4.768, 2.831, -5.519], [4.832, 0.964, -4.867], [6.383, 3.726, -4.856], [1.626, 0.894, -4.865], [3.093, 3.617, -4.896], [4.783, 0.92, -2.917], [6.377, 3.682, -2.917], [1.594, 0.92, -2.917], [3.188, 3.682, -2.917], [0.0, 0.0, -2.277], [1.594, 2.761, -2.277], [3.188, 0.0, -2.277], [4.783, 2.761, -2.277], [0.0, 0.0, -0.32], [1.594, 2.761, -0.32], [3.188, 0.0, -0.32], [4.783, 2.761, -0.32], [4.783, 0.92, 0.32], [6.377, 3.682, 0.32], [1.594, 0.92, 0.32], [3.188, 3.682, 0.32], [4.783, 0.92, 2.277], [6.377, 3.682, 2.277], [1.594, 0.92, 2.277], [3.188, 3.682, 2.277], [0.0, 0.0, 2.917], [1.594, 2.761, 2.917], [3.188, 0.0, 2.917], [4.783, 2.761, 2.917], [-0.002, 0.005, 4.861], [1.592, 2.766, 4.862], [3.191, 0.002, 4.855], [4.787, 2.763, 4.856], [4.777, 0.925, 5.524], [6.372, 3.688, 5.525], [1.599, 0.92, 5.505], [3.194, 3.682, 5.503], [3.202, 3.677, 7.428], [1.61, 0.916, 7.431], [4.766, 0.929, 7.464], [6.365, 3.698, 7.467], [1.596, 2.765, 8.051], [6.376, 0.002, 8.053], [4.782, 2.763, 8.157], [3.186, 0.008, 8.171], [1.628, 2.742, 9.941], [3.233, 5.506, 9.94], [4.746, 2.8, 10.105], [3.137, 0.028, 10.139], [3.152, 3.707, 10.71], [1.541, 0.96, 10.727], [6.427, 3.666, 10.819], [4.824, 0.888, 10.866], [6.441, 1.763, 12.319], [8.188, 4.498, 12.356], [6.174, 0.191, 13.902], [4.457, 4.362, 14.955], [4.49, 0.51, 15.466], [7.576, 2.203, 15.539], [2.336, 0.414, 15.95], [8.711, 4.059, 18.435], [2.274, 0.293, 18.2], [5.473, 2.233, 18.457], [4.435, 0.34, 21.199], [7.627, 2.195, 21.19], [4.401, 4.029, 21.222]]}, "structure_relaxed_in_r2scan": {"lattice_angstrom": [[6.377, 0.0, 0.0], [3.188, 5.523, 0.0], [0.617, 1.325, 38.072]], "species": ["Tb", "Tb", "Tb", "N", "N", "N", "Tb", "Tb", "Tb", "N", "N", "Ga", "N", "N", "Ga", "Ga", "Ga", "N", "Ga", "Ga", "Ga", "Ga", "N", "N", "N", "N", "Ga", "Ga", "Ga", "Ga", "N", "N", "N", "N", "Ga", "Ga", "Ga", "Ga", "N", "N", "N", "N", "Ga", "Ga", "Ga", "Ga", "N", "N", "N", "N", "Ga", "Ga", "Ga", "Ga", "N", "N", "N", "N", "Ga", "Ga", "Ga", "Ga", "N", "N", "N", "N", "Ga", "Ga", "Ga", "Ga", "N", "N", "N", "N", "Tb", "Tb", "N", "Tb", "Tb", "Tb", "N", "Tb", "Tb", "Tb", "Tb", "Tb", "Tb"], "cartesian_positions_angstrom": [[1.618, 2.62, -13.228], [4.961, 0.755, -13.613], [4.948, 4.541, -13.644], [2.966, 4.655, -12.412], [5.729, 2.656, -12.602], [2.951, 0.656, -12.416], [7.023, 4.594, -10.744], [0.708, 0.563, -10.644], [3.832, 2.631, -11.046], [1.593, 2.601, -10.697], [3.917, 2.138, -8.901], [2.181, 3.048, -8.765], [5.4, -0.405, -9.104], [5.304, 4.905, -9.154], [3.72, 0.367, -8.06], [5.295, 3.161, -7.882], [0.53, 0.195, -7.778], [7.235, 2.32, -7.634], [0.001, -0.059, -5.465], [1.457, 2.677, -5.585], [3.248, 0.03, -5.566], [4.758, 2.825, -5.535], [4.822, 0.96, -4.854], [6.378, 3.72, -4.848], [1.616, 0.887, -4.854], [3.088, 3.614, -4.887], [4.783, 0.92, -2.917], [6.377, 3.682, -2.917], [1.594, 0.92, -2.917], [3.188, 3.682, -2.917], [0.0, 0.0, -2.277], [1.594, 2.761, -2.277], [3.188, 0.0, -2.277], [4.783, 2.761, -2.277], [0.0, 0.0, -0.32], [1.594, 2.761, -0.32], [3.188, 0.0, -0.32], [4.783, 2.761, -0.32], [4.783, 0.92, 0.32], [6.377, 3.682, 0.32], [1.594, 0.92, 0.32], [3.188, 3.682, 0.32], [4.783, 0.92, 2.277], [6.377, 3.682, 2.277], [1.594, 0.92, 2.277], [3.188, 3.682, 2.277], [0.0, 0.0, 2.917], [1.594, 2.761, 2.917], [3.188, 0.0, 2.917], [4.783, 2.761, 2.917], [-0.003, 0.0, 4.862], [1.59, 2.762, 4.864], [3.19, -0.002, 4.857], [4.785, 2.759, 4.857], [4.777, 0.922, 5.523], [6.37, 3.684, 5.524], [1.598, 0.916, 5.502], [3.193, 3.678, 5.502], [3.196, 3.667, 7.435], [1.604, 0.906, 7.437], [4.76, 0.922, 7.471], [6.356, 3.687, 7.474], [1.589, 2.755, 8.04], [6.37, -0.006, 8.051], [4.775, 2.754, 8.158], [3.181, -0.002, 8.166], [1.614, 2.73, 9.944], [3.221, 5.488, 9.956], [4.741, 2.78, 10.133], [3.14, 0.011, 10.154], [3.136, 3.686, 10.702], [1.54, 0.94, 10.714], [6.42, 3.648, 10.794], [4.828, 0.873, 10.845], [6.474, 1.729, 12.381], [8.173, 4.462, 12.418], [6.124, 0.158, 13.923], [4.482, 4.401, 15.002], [4.524, 0.528, 15.566], [7.574, 2.308, 15.672], [2.337, 0.505, 15.979], [8.801, 4.115, 18.481], [2.328, 0.342, 18.276], [5.534, 2.32, 18.492], [4.494, 0.354, 21.212], [7.66, 2.225, 21.192], [4.407, 4.009, 21.255]]}}], "notes_on_the_results": {"why_null": "Values of rough_electron_barrier_at_the_opposite_face_eV that aren't known to be sound are left out.", "notes": ["in cell 1 one or more of the contact's atoms have at least four N neighbours, as in their nitride, which the mixed layer's thickness can miss; the barrier is that of this reacted interface", "in cell 1 the two interfaces together hold much more N than the semiconductor's formula gives, as the search could add and remove atoms; a real contact with less N to draw on could have another barrier", "at electron barriers under 0.29 eV the Fermi level is inside r²SCAN's own conduction band, whose electrons may hold the barrier up", "in its cell the two crystals have mixed, so the interface isn't abrupt: the barrier there is that of the mixed layer found, and not of the contact's own crystal and face, and the interface energy includes the heat of that reaction, as far as this thin cell and short search let it go", "the search could add or remove atoms at the chemical potentials given, as if from a reservoir, and the interface energy includes what that gained; had the two crystals been their only source, with pure elements left over, the same cells would give −1.49 J/m², or less if those elements reacted in turn", "the bulk lattices, and any relaxation that isn't's, with its printed forces, are from older builds, which hold a lanthanide's 4f shell in the core by other PAW files: pslibrary's, with an added f projector"]}, "run_times": ["structure search with the learned potential PET-MAD (87 atoms): 574 s on 16 vCPUs (AMD EPYC).", "r²SCAN relaxation in our DFT code (87 atoms): 119 s on 16 vCPUs (AMD EPYC).", "r²SCAN single point of a contact's cell in our DFT code (87 atoms): 83 s on 16 vCPUs (AMD EPYC).", "r²SCAN single point of the bulk semiconductor in our DFT code (4 atoms): 3 s on 16 vCPUs (AMD EPYC).", "r²SCAN single points of the bulk references in our DFT code, 2 runs (2 to 4 atoms): 4 to 5 s each on 8 vCPUs (AMD EPYC, Intel Xeon).", "r²SCAN single points of the bulk references in our DFT code, 2 runs (2 to 4 atoms): 5 to 7 s each on 16 vCPUs (AMD EPYC)."]}